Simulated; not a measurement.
{"fragment": "Ni(CH2CHCH2)2", "formula": "NiC6H10", "face": "NiAl(100)", "about": "Part of a network of reactions for the thermal atomic layer deposition of NiAl on itself. The slab was cut from the crystal at rev-vdW-DF2's lattice (a = 2.881 Å), and is 8.6 Å thick, with its lowest 57% of atoms held and Al outermost. In rev-vdW-DF2 its surface energy is 26% above that of the lowest face that was tried, (110), at chemical potentials midway between those of the film's equilibria with its two neighbouring solids. In rev-vdW-DF2's tests of this slab with Cl, CO and an adatom, a finer k-mesh than the energies' moved an energy of adsorption by up to 0.02 eV (1.4%), a wider cell (where the site was the same) by 0.007 eV (0.4%), and more held layers by 0.03 eV (1.9%), where the percentages are of those energies' mean size.", "method": "Plane-wave PAW DFT. rev-vdW-DF2 made the structures and vibrations, from starts that learned potentials proposed, and r²SCAN+rVV10, optB88-vdW and RPBE are single points on those structures. optB88-vdW is close kin to rev-vdW-DF2, so their agreement shows little, and RPBE has no dispersion, so it binds large fragments too weakly. A star marks what is adsorbed. Each fragment is alone in its cell on a clean face, where a film that grows is crowded and rough. Energies are electronic, with no zero-point energy unless they say so. The slab is Al48Ni36, with its lowest 48 atoms held, in a cell of 1.00 nm² by 25 Å, with a dipole correction. Its k-mesh is 2×2 shifted for structures and 3×3 shifted for energies, which are extrapolated from a Gaussian smearing of 0.2 eV. Each energy had a search for lower electronic states. rev-vdW-DF2's also tested for a magnet, and the other methods have spin only where it found one. Free molecules and solids were relaxed in rev-vdW-DF2 too, in cells and meshes of their own, and each method has one cutoff for them and the slab. Atoms count as bonded within 1.22 times the sum of their covalent radii plus 0.1 Å, and hollows of different stacking aren't told apart. Wavenumbers are with the slab held still, so by the reduced mass the stretch of a bond to one of its atoms is too low, by up to about half where that atom is much the lighter.", "search": "The learned potential PET-MAD relaxed 112 starts, which were made by bringing the free molecule down onto the face, and as that could put its centre on the slab, 72 more that were docked. It then tried 96 changes to the lowest. Another learned potential relaxed 144 more starts. DFT relaxed 4 of the proposed structures.", "known_errors": ["Against 9 binding energies of H, O and small molecules on Ru, Rh and Ir, derived from measurements, the mean absolute error was 0.33 eV (29% of the mean size) in rev-vdW-DF2, 0.49 (43%) in r²SCAN+rVV10, 0.33 (29%) in optB88-vdW and 0.29 (25%) in RPBE. In rev-vdW-DF2, all of them were too strong. RPBE's error is mostly that of NH₃ and two alkanes, which it binds too weakly or not at all. In rev-vdW-DF2, 7 differences between them of over 0.2 eV (0.61 on average) were 25% off, and 100% had the right sign. So rev-vdW-DF2 missed our pass mark (0.2 eV and 25%, with differences under 50% off and 85% right in sign). Trends between faces are barely tested. No measured case had a halogen, a precursor or a large ligand, or was on Mo or a compound.", "In all 26 whole reactions that were checked against tabulated enthalpies (of metal halides, carbonyls and RuO₄), all four methods put the way from the gaseous precursor to the film too far uphill, by a mean 1.6 to 1.9 eV a molecule (47% to 57% of the mean size). Their spread doesn't show this error, and how it's shared among the steps is unknown.", "A random 75 early fragments were searched again, about three times as hard and from another seed. In rev-vdW-DF2 that found a state over 0.1 eV lower (3% of a mean formation energy) in 6 of them, by at most 0.8 eV. The larger ones among them had had about 50 to 65 starts on PET-MAD, where later ones have 112."], "adsorption_energy_eV": {"reaction": "Ni(CH2CHCH2)2(g) → Ni(CH2CHCH2)2*", "rev-vdW-DF2": -3.7, "r²SCAN+rVV10": -3.99, "optB88-vdW": -3.73, "RPBE": -2.12, "range": "1.87 eV, 55% of their mean size (0.29 eV without RPBE)", "signs": "agree"}, "formation_energy_eV": {"reaction": "Ni(solid) + 6 CH4(g) → Ni(CH2CHCH2)2* + 7 H2(g)", "rev-vdW-DF2": 3.61, "r²SCAN+rVV10": 4.08, "optB88-vdW": 3.53, "RPBE": 5.64, "range": "2.11 eV, 50% of their mean size (0.55 eV without RPBE)", "signs": "agree"}, "desorption": {"about": "Whole, by detailed balance with an ideal gas, assuming that every collision sticks with no barrier, on 15 sites a nm². It may react sooner. The adsorbate's atoms vibrate harmonically on a rigid slab, with imaginary modes and those under 50 cm⁻¹ raised to that, which understates the entropy of what is loosely bound.", "°C": [200, 300, 400], "rev-vdW-DF2_zero_point_change_on_adsorbing_eV": -0.06, "free_energy_of_adsorption_at_10_Pa_eV": {"rev-vdW-DF2": [-2.3, -2.0, -1.71], "r²SCAN+rVV10": [-2.59, -2.29, -2.0], "optB88-vdW": [-2.34, -2.04, -1.74], "RPBE": [-0.72, -0.42, -0.13]}, "log10_rate_constant_per_s": {"rev-vdW-DF2": [-20.7, -13.8, -9.0], "r²SCAN+rVV10": [-23.8, -16.4, -11.2], "optB88-vdW": [-21.1, -14.1, -9.3], "RPBE": [-3.9, 0.1, 2.8], "range": [19.9, 16.5, 14.0], "range_without_RPBE": [3.1, 2.6, 2.2]}}, "in_rev-vdW-DF2": {"bonded": "Ni to 4 Al and 1 Ni; C to 1 Al (×5)", "bonds_to_the_slab_Å": {"Ni1–Al(s)": [2.35, 2.42, 2.44, 2.46], "Ni1–Ni(s)": [2.71], "C2–Al(s)": [2.35], "C5–Al(s)": [2.2], "C7–Al(s)": [2.03], "C13–Al(s)": [2.26], "C15–Al(s)": [2.1]}, "own_bonds_Å": {"Ni1–C2": 2.06, "C2–C5": 1.51, "C5–C7": 1.55, "Ni1–C10": 2.01, "Ni1–C13": 2.2, "C10–C13": 1.43, "C13–C15": 1.53}, "bader_charge_e": -3.41, "bader_charges_e": {"Ni1": -0.78, "C2": -0.43, "C5": -0.47, "C7": -0.63, "C10": -0.12, "C13": -0.35, "C15": -0.6}, "work_function_eV": {"clean": 4.22, "with_it": 3.87}, "d_band_centre_of_the_bonded_atoms_when_clean_eV": -1.98, "largest_move_of_a_slab_atom_Å": 0.25, "wavenumbers_cm-1": "123 126 141 151 157 193 200 221 248 291 321 351 407 448 464 495 504 584 587 609 678 796 837 864 893 927 957 988 1010 1041 1048 1066 1138 1143 1197 1276 1310 1356 1360 1378 1433 2792 2804 2878 2893 2941 2952 2998 3006 3012 3087", "poses_and_their_eV_above_it_on_the_structures_mesh": [["Ni to 4 Al and 1 Ni; C to 1 Al (×5)", 0.0], ["Ni to 4 Al and 1 Ni; C to 1 Al (×5)", 0.02], ["Ni to 4 Al and 1 Ni; C to 1 Al (×4)", 0.18]], "structure_Å": "Ni1 0.00 0.00 1.28; C2 1.78 -0.41 2.23; H3 2.86 -0.33 1.97; H4 1.67 0.07 3.21; C5 1.29 -1.83 2.07; H6 0.53 -2.08 2.81; C7 2.36 -2.94 1.99; H8 1.92 -3.87 2.39; H9 3.21 -2.67 2.65; C10 -1.03 0.03 3.01; H11 -1.10 1.07 3.33; H12 -0.59 -0.65 3.74; C13 -1.99 -0.47 2.08; H14 -2.75 0.31 1.83; C15 -2.59 -1.88 2.04; H16 -3.45 -1.89 2.74; H17 -1.86 -2.61 2.42; Ni(s) 0.18 0.09 -1.41; Al(s) -0.28 2.10 0.03; Al(s) 2.06 0.53 0.09; Al(s) -1.84 -0.27 -0.16; Al(s) 0.54 -1.98 0.01; Al(s) 3.02 -3.39 0.13; Al(s) -3.30 -2.58 0.19"}, "run_times": ["a search for a fragment's poses with the learned potential PET-MAD (101 atoms): 1,590 s on 16 vCPUs (AMD EPYC).", "relaxations with a learned potential, and not DFT (101 atoms): 20 s on one shared H100.", "rev-vdW-DF2 relaxation of a slab, 5 runs (84 to 101 atoms): 53 to 717 s each on 16 vCPUs (AMD EPYC, Intel Xeon).", "rev-vdW-DF2 single point on a slab, with a search for lower electronic states, 3 runs (84 to 101 atoms): 25 to 516 s each on 16 vCPUs (AMD EPYC, Intel Xeon).", "r²SCAN+rVV10 single point on a slab, with a search for lower electronic states, 2 runs (84 to 101 atoms): 214 to 342 s each on 16 vCPUs (Intel Xeon).", "optB88-vdW single point on a slab, with a search for lower electronic states, 2 runs (84 to 101 atoms): 37 to 51 s each on 16 vCPUs (AMD EPYC).", "RPBE single point on a slab, with a search for lower electronic states, 2 runs (84 to 101 atoms): 42 to 58 s each on 16 vCPUs (Intel Xeon).", "rev-vdW-DF2 force constants of an adsorbate by finite differences in the DFT code, 3 runs (101 atoms): 365 to 730 s each on 16 vCPUs (AMD EPYC, Intel Xeon)."]}